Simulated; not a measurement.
{"formula": "C11H9F3N4O2", "space_group": "P-1", "property": "band gap", "method": {"name": "HSE06, without phonons or spin–orbit coupling, but for the values that name the coupling", "program": "dft", "known_error": ""}, "notes": ["Coordinates of k are in the reciprocal axes of the conventional cell."], "structure": {"cell": {"a": 4.839, "b": 8.542, "c": 13.46, "alpha": 93.08, "beta": 96.93, "gamma": 92.16}, "sites": [["C", "2i", 0.0512, 0.2528, 0.1142], ["C", "2i", 0.0605, 0.1821, 0.686], ["C", "2i", 0.0584, 0.2261, 0.0102], ["C", "2i", 0.06, 0.1892, 0.788], ["C", "2i", 0.1227, 0.7152, 0.1635], ["C", "2i", 0.121, 0.7289, 0.375], ["C", "2i", 0.1178, 0.7412, 0.4856], ["C", "2i", 0.2648, 0.1672, 0.1585], ["C", "2i", 0.305, 0.6362, 0.3318], ["C", "2i", 0.3105, 0.6296, 0.2281], ["C", "2i", 0.3757, 0.1502, 0.2649], ["H", "2i", 0.0854, 0.6732, 0.8487], ["H", "2i", 0.203, 0.1066, 0.6524], ["H", "2i", 0.2013, 0.1213, 0.8342], ["H", "2i", 0.2639, 0.6365, 0.0369], ["H", "2i", 0.2749, 0.2291, 0.3141], ["H", "2i", 0.3409, 0.0306, 0.2872], ["H", "2i", 0.4502, 0.5675, 0.3764], ["H", "2i", 0.4009, 0.8205, 0.7225], ["H", "2i", 0.4579, 0.9771, 0.9153], ["O", "2i", 0.3251, 0.5337, 0.7474], ["O", "2i", 0.4627, 0.4756, 0.8994], ["N", "2i", 0.1186, 0.7061, 0.0626], ["N", "2i", 0.2588, 0.1299, 0.9909], ["N", "2i", 0.3802, 0.0963, 0.0827], ["N", "2i", 0.4822, 0.4658, 0.8081], ["F", "2i", 0.1449, 0.2641, 0.4895], ["F", "2i", 0.2373, 0.8796, 0.5274], ["F", "2i", 0.2541, 0.6269, 0.5325]], "relaxed_in": "r²SCAN+rVV10", "starting_structure": "a measured one from the Crystallography Open Database"}, "values": {"band_gap_eV": 2.43, "gap_type": "indirect", "valence_top_at": "zone-boundary point k = (−0.5, 0.5, 0.5)", "conduction_bottom_at": "zone-boundary point k = (0, 0.5, 0)", "least_direct_gap_eV": 2.51, "least_direct_gap_at": "zone-boundary point k = (−0.5, 0.5, 0.5)", "band_gap_with_spin_orbit_eV": 2.43}, "ground_state": {"method": "r²SCAN+rVV10", "program": "dft", "energy_above_hull_meV_per_atom": 373, "band_gap_eV": 1.71, "magnetic_order": "none"}, "notes_on_the_results": {"notes": ["Spin–orbit coupling doesn't change the gap in r²SCAN on this structure, and so is taken not to change HSE06's.", "The remaining notes are on the crystal's structure and ground state.", "Its volume ends 5% smaller than in the measured structure from which it began. The calculation leaves out thermal and zero-point expansion."]}, "run_times": {"this_property": ["HSE06 single point with band energies (58 atoms, 20 k-points, bands at 6 k-points): 37 s on 32 vCPUs (Intel Xeon).", "r²SCAN single point, 2 runs (58 atoms): 7 s (20 k-points) and 19 s (72 k-points) on 16 vCPUs (AMD EPYC).", "r²SCAN single point with band energies, 2 runs (58 atoms, 20 k-points): 22 s (bands at 78 k-points) and 33 s (bands at 44 k-points) on 16 vCPUs.", "r²SCAN+SOC single point with band energies (58 atoms, 20 k-points, with a search for the band edges over many further k-points): 23 s on 16 vCPUs (AMD EPYC).", "Together these used 47 vCPU-minutes.", "Of these, the runs added for a study of the band edges with spin–orbit coupling (methods run: r²SCAN, r²SCAN+SOC) used 28 vCPU-minutes.", "A calculation may also rest on runs that weren't added for it."]}}